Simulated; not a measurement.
{"formula": "La3AuN", "space_group": "P4/mbm", "property": "orbital make-up of the electronic states", "method": {"name": "r²SCAN+rVV10, with Löwdin's projections of the states", "program": "our DFT code", "known_error": "In our tests on 61 crystals, our DFT code and VASP agreed within 0.05 eV on a centre and 1 point on a share nine times in ten, but another choice of orbitals often changes a share by 10 to 60% of itself, and typically moves a centre by 0.1 eV, or by 0.3 for an early metal's d and 0.7 for a metal's p."}, "notes": ["Our DFT code projects the states on free atoms' orbitals, made orthogonal by Löwdin's method, and our own script averages over energy, so counts and shares are approximate.", "A shell's centre is the mean energy of the middle 80% of its filled states, over all its element's atoms, and its marks are the means around their 10% and 90% points. Its count includes its share of the bonds, so a formally empty shell has one too.", "What a shell has below the lowest energy that is counted, as in the 2s bands of N, O and F, is left out, so its count can be short.", "Energies are from the Fermi level, and states are counted down to −12 eV. A shell may have gaps between its marks, so its centre is a mean and needn't be a level. Weight in a distant band can pull a mark far out, and the centre too.", "Densities of states are of both spins, and are converged to about 5%, except beside narrow peaks and in dips. Those at the Fermi level are averaged over about 0.1 eV, so beside a steep edge they take in its tail.", "The rest of the states lies in shells that aren't named, such as most elements' outer s, or in no orbital, as between the atoms. Most metals' empty p shells aren't projected on, so their neighbours' counts and shares take in part of that weight.", "The d shell of La is wide enough to take in part of the neighbours' states, so its weight in the filled states and at the Fermi level can be too high.", "The f shell of La is empty in the free atom, so its count is mixed in from other states, and its weight in the filled states and at the Fermi level depends much on the projection.", "These states are calculated without spin–orbit coupling, which would split Au 5d."], "caution": "The crystal's structure or ground state is in some doubt; see the notes after the results.", "structure": {"cell": {"a": 7.009, "c": 5.117}, "sites": [["La", "2a", 0, 0, 0], ["La", "4h", 0.1879, 0.6879, 0.5], ["Au", "2d", 0, 0.5, 0], ["N", "2b", 0, 0, 0.5]], "relaxed_in": "r²SCAN+rVV10", "starting_structure": "a calculated one from the Alexandria database"}, "values": {"filled_shells": {"La 5d": {"electrons_per_atom": 2.0, "centre_eV": -1.87, "lower_mark_eV": -4.5, "upper_mark_eV": -0.2}, "La 4f": {"electrons_per_atom": 0.2, "centre_eV": -2.18, "lower_mark_eV": -4.4, "upper_mark_eV": -0.2}, "Au 5d": {"electrons_per_atom": 9.5, "centre_eV": -4.65, "lower_mark_eV": -4.8, "upper_mark_eV": -4.3}, "N 2p": {"electrons_per_atom": 3.9, "centre_eV": -3.12, "lower_mark_eV": -4.1, "upper_mark_eV": -2.2}}, "states_at_the_fermi_level_per_eV_per_atom": 0.72, "mean_states_per_eV_per_atom_in_ranges_from_the_fermi_level": {"−1.5 to 0 eV": 0.64, "−0.3 to 0 eV": 0.76, "0 to 0.3 eV": 0.73, "0 to 1.5 eV": 0.91}, "shares_at_the_fermi_level_percent": {"La 5d": 75, "La 4f": 6, "Au 5d": 3, "N 2p": 1, "the rest": 14}, "states_at_the_fermi_level_per_eV_per_atom_of_its_element": {"La 5d": 0.89, "La 4f": 0.077, "Au 5d": 0.12, "N 2p": 0.047}}, "ground_state": {"method": "r²SCAN+rVV10", "program": "our DFT code", "energy_above_hull_meV_per_atom": 56, "magnetic_order": "none"}, "notes_on_the_results": {"notes": ["Within 1.5 eV of the Fermi level the density of states, per eV and atom and averaged over about 0.1 eV, is highest (1.24) at the upper end of that range. Within 1.5 eV of the Fermi level it is lowest (0.19) at the lower end of that range.", "The remaining notes are on the crystal's structure and ground state.", "The crystal lies 56 meV per atom above another structure of this formula, one from OQMD in space group Pnma."]}, "run_times": {"this_property": ["Our DFT code, r²SCAN+rVV10 single point with density of states (10 atoms, 175 k-points, 1,300-point k-mesh for the density of states): 32 s on 16 vCPUs (Intel Xeon)."]}}